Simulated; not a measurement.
{"material": "amorphous Be₀.₅Ta₀.₅O₁.₅N₀.₁₇ on GaN", "family": "amorphous insulators on GaN and silicon carbide", "design": {"channel": "GaN", "host": "Be", "guest": "Ta", "share": 0.5, "nitrogen": 0.1}, "what": "one cell of amorphous Be₀.₅Ta₀.₅O₁.₅N₀.₁₇", "formula": "Be21Ta21N7O63", "method": "Quenched from the melt with the learned potential PET-MAD, which also gave the vibrations, and relaxed with its cell in r²SCAN (our DFT code). The gap with vibrations is from one snapshot, so its difference from the gap at rest is noisy. A gap is at Γ. It passes over one filled level for every 20 anions, and up to as many empty ones that are spread over fewer than ten atoms. The optical permittivity is from r²SCAN in VASP.", "check_against_measurements": {"summary": "Barriers for holes were compared with 18 photoemission values from three groups, mostly of simple oxides on GaN. A change of insulator within one group's values was 0.63 eV off, against 1.03 eV for predicting no change, but among the metal oxides alone it was hardly better than predicting no change. Barriers for electrons failed the same check (1.6 eV off, no better than no change), and oxynitrides, the interface's own dipole and the other properties are unchecked.", "properties": {"barrier for holes": {"bar": "missed, with an error in a change of 0.63 eV, where 0.5 was allowed and predicting no change gives 1.03", "least_change_taken_as_resolved": "0.65 eV"}}, "failed": {"barrier for electrons": "an error in a change of 1.63 eV, against a bar of 0.50 and 1.60 for predicting no change"}}, "known_limit": "Against 12 measured cases on GaN and SiC, ten of this method's conduction edges were within about 0.8 eV, as often high as low. MgO's was about 3 eV too low, and that of an oxide of Al and Ti 1.5 eV too high. So a change in the barrier for electrons between insulators was no better than predicting none.", "caveats": ["By our own rule, a cell is partly crystallised if its cations' strongest Bragg peak is over half a perfect crystal's. Glassy ones have 0.15 to 0.4 of it, and some lie between.", "The hybrid's gaps of these glasses can miss those of real films by about 2 eV either way. Silica's is 9.9 eV against a measured 8.9 (Afanas'ev and Stesmans, 2000), and MgO's barriers on GaN are 2.3 eV for holes and 0.1 for electrons, against a measured 1.2 and 2.8 (Supardan and colleagues, 2019)."], "quench_ps": 14.7, "partly_crystallised": false, "density_g_cm3": 6.125, "optical_permittivity_zz": 3.821, "gap_ev": {"r2scan": 3.614, "hse06": 4.511, "dielectric_dependent_pbe0": 5.369, "dielectric_dependent_pbe0_with_vibrations": 5.252}, "cations": {"Be": {"anions_around": 3.429, "median_bond_angstrom": 1.588}, "Ta": {"anions_around": 5.619, "median_bond_angstrom": 1.986}}, "largest_force_left_ev_angstrom": 0.045, "structure_from_learned_potential": {"lattice_angstrom": [[11.141, 0.0, 0.0], [0.0, 11.141, 0.0], [0.0, 0.0, 11.141]], "sites_fractional": [["O", 0.4753, 0.609, 0.4249], ["Be", 0.5706, 0.68, 0.1406], ["Be", 0.7296, 0.1086, 0.8892], ["Be", 0.9735, 0.6665, 0.4118], ["Ta", 0.7328, 0.9305, 0.0807], ["O", 0.9416, 0.3073, 0.0091], ["O", 0.3913, 0.034, 0.8426], ["O", 0.1916, 0.1327, 0.8065], ["Ta", 0.165, 0.1007, 0.6494], ["N", 0.8849, 0.9961, 0.4078], ["O", 0.0073, 0.1742, 0.6287], ["Ta", 0.4548, 0.4704, 0.3158], ["Be", 0.3241, 0.1612, 0.8619], ["O", 0.0798, 0.5193, 0.1006], ["O", 0.6019, 0.8504, 0.4322], ["O", 0.4023, 0.7715, 0.5617], ["O", 0.1664, 0.0664, 0.4473], ["O", 0.7489, 0.8926, 0.2399], ["O", 0.8667, 0.5308, 0.1976], ["Be", 0.4204, 0.0025, 0.7104], ["Ta", 0.0447, 0.9443, 0.4309], ["Ta", 0.9816, 0.793, 0.6731], ["Be", 0.4636, 0.4592, 0.0169], ["Be", 0.002, 0.5657, 0.2013], ["O", 0.7857, 0.1039, 0.0971], ["O", 0.3988, 0.378, 0.4503], ["Ta", 0.8408, 0.1787, 0.6414], ["O", 0.2735, 0.7426, 0.3247], ["O", 0.6734, 0.807, 0.7931], ["Be", 0.7827, 0.1135, 0.4198], ["O", 0.0851, 0.6562, 0.6876], ["Ta", 0.4297, 0.9798, 0.0069], ["O", 0.819, 0.8407, 0.5928], ["O", 0.2061, 0.6683, 0.8658], ["O", 0.5542, 0.9973, 0.132], ["O", 0.0326, 0.7794, 0.4878], ["Ta", 0.4868, 0.6378, 0.6136], ["N", 0.295, 0.9513, 0.1013], ["Ta", 0.2082, 0.3747, 0.4431], ["O", 0.8584, 0.68, 0.7292], ["Ta", 0.6721, 0.3717, 0.8319], ["O", 0.5514, 0.3847, 0.9364], ["Be", 0.5504, 0.0676, 0.2477], ["Ta", 0.62, 0.68, 0.8968], ["O", 0.7198, 0.0883, 0.5475], ["O", 0.0423, 0.3525, 0.4348], ["O", 0.5556, 0.9931, 0.6861], ["N", 0.4945, 0.1719, 0.5097], ["Ta", 0.3228, 0.2618, 0.1455], ["Be", 0.2027, 0.6207, 0.3185], ["O", 0.0953, 0.9039, 0.2774], ["O", 0.5879, 0.2922, 0.7062], ["O", 0.27, 0.4962, 0.3184], ["O", 0.8035, 0.0889, 0.7762], ["O", 0.6668, 0.1295, 0.3148], ["Be", 0.9921, 0.8515, 0.9576], ["Ta", 0.4292, 0.3056, 0.6237], ["O", 0.3852, 0.9587, 0.3782], ["O", 0.6462, 0.6627, 0.6111], ["O", 0.358, 0.2876, 0.7851], ["O", 0.8417, 0.712, 0.3772], ["O", 0.1932, 0.3105, 0.0514], ["N", 0.4191, 0.3989, 0.1527], ["O", 0.064, 0.6265, 0.3075], ["Ta", 0.3399, 0.1169, 0.4272], ["O", 0.8424, 0.2398, 0.4551], ["O", 0.4434, 0.4736, 0.6432], ["Be", 0.8614, 0.5825, 0.8255], ["Ta", 0.771, 0.8528, 0.4153], ["Be", 0.2913, 0.4016, 0.8419], ["N", 0.7208, 0.5449, 0.8619], ["O", 0.7572, 0.308, 0.1674], ["O", 0.4451, 0.8182, 0.9475], ["O", 0.9669, 0.5564, 0.5173], ["O", 0.5857, 0.3567, 0.3364], ["O", 0.3511, 0.4887, 0.9322], ["Be", 0.7444, 0.7465, 0.6743], ["Ta", 0.735, 0.455, 0.2554], ["Be", 0.8216, 0.2465, 0.0436], ["Ta", 0.8895, 0.3997, 0.5117], ["O", 0.2517, 0.2394, 0.3094], ["O", 0.7681, 0.4694, 0.42], ["O", 0.2871, 0.6851, 0.1004], ["O", 0.9797, 0.5413, 0.8792], ["N", 0.828, 0.3506, 0.6703], ["O", 0.5136, 0.6023, 0.0247], ["O", 0.4497, 0.1596, 0.2783], ["O", 0.6427, 0.0017, 0.9204], ["O", 0.3813, 0.1656, 0.0137], ["O", 0.0077, 0.8533, 0.8218], ["Be", 0.1068, 0.5806, 0.8116], ["Be", 0.5592, 0.2212, 0.373], ["Be", 0.0895, 0.5739, 0.5804], ["Ta", 0.4385, 0.7932, 0.3798], ["O", 0.0827, 0.8098, 0.0502], ["O", 0.4753, 0.6564, 0.7924], ["O", 0.4987, 0.7605, 0.2295], ["O", 0.0709, 0.9503, 0.6198], ["N", 0.2599, 0.2436, 0.5594], ["O", 0.1987, 0.5023, 0.5486], ["Be", 0.5874, 0.0763, 0.5814], ["Be", 0.7358, 0.176, 0.2026], ["O", 0.7398, 0.2463, 0.9235], ["O", 0.8697, 0.8913, 0.005], ["Be", 0.6334, 0.9421, 0.7904], ["Ta", 0.345, 0.6627, 0.946], ["Ta", 0.0628, 0.4128, 0.9791], ["Ta", 0.1998, 0.8268, 0.1625], ["O", 0.1585, 0.4349, 0.8279], ["O", 0.6655, 0.7589, 0.048], ["O", 0.3238, 0.0286, 0.6133], ["O", 0.6041, 0.5572, 0.2241]]}, "structure_after_r2scan": {"lattice_angstrom": [[11.277, -0.123, -0.003], [-0.123, 11.13, 0.108], [-0.003, 0.108, 11.008]], "sites_fractional": [["O", 0.4764, 0.6113, 0.4255], ["Be", 0.5693, 0.6825, 0.1403], ["Be", 0.7291, 0.11, 0.8849], ["Be", 0.9751, 0.6711, 0.4073], ["Ta", 0.7325, 0.9321, 0.0789], ["O", 0.9431, 0.2965, 0.0053], ["O", 0.3926, 0.037, 0.8429], ["O", 0.1925, 0.1279, 0.8096], ["Ta", 0.1666, 0.0995, 0.6506], ["N", 0.883, 0.9987, 0.4091], ["O", 0.0133, 0.1734, 0.6254], ["Ta", 0.4573, 0.4732, 0.3147], ["Be", 0.3244, 0.1608, 0.8644], ["O", 0.0779, 0.5056, 0.1065], ["O", 0.603, 0.8476, 0.4308], ["O", 0.4056, 0.771, 0.563], ["O", 0.1695, 0.0656, 0.4471], ["O", 0.7485, 0.8936, 0.2405], ["O", 0.8663, 0.5387, 0.193], ["Be", 0.4199, 0.002, 0.7115], ["Ta", 0.0428, 0.9481, 0.4304], ["Ta", 0.9826, 0.7893, 0.6742], ["Be", 0.4598, 0.4616, 0.0169], ["Be", 0.0023, 0.5684, 0.1971], ["O", 0.7837, 0.1062, 0.0994], ["O", 0.4003, 0.38, 0.4515], ["Ta", 0.8478, 0.175, 0.6372], ["O", 0.2736, 0.7448, 0.3289], ["O", 0.6769, 0.8065, 0.794], ["Be", 0.7801, 0.1134, 0.4184], ["O", 0.0841, 0.6529, 0.6873], ["Ta", 0.4263, 0.9803, 0.0102], ["O", 0.8219, 0.8394, 0.5943], ["O", 0.2066, 0.6687, 0.8662], ["O", 0.5525, 0.9978, 0.1327], ["O", 0.0323, 0.7816, 0.487], ["Ta", 0.4902, 0.6382, 0.6148], ["N", 0.2921, 0.9474, 0.1043], ["Ta", 0.209, 0.3764, 0.4431], ["O", 0.8589, 0.676, 0.7314], ["Ta", 0.6656, 0.3717, 0.8362], ["O", 0.5471, 0.3845, 0.9412], ["Be", 0.548, 0.069, 0.2481], ["Ta", 0.6212, 0.6762, 0.8973], ["O", 0.7177, 0.091, 0.5477], ["O", 0.0465, 0.3542, 0.4261], ["O", 0.5534, 0.991, 0.6867], ["N", 0.4938, 0.1748, 0.5113], ["Ta", 0.3224, 0.26, 0.1458], ["Be", 0.2046, 0.6215, 0.3163], ["O", 0.0934, 0.9076, 0.2765], ["O", 0.5849, 0.2971, 0.7064], ["O", 0.2721, 0.4994, 0.319], ["O", 0.8084, 0.09, 0.7774], ["O", 0.6632, 0.1312, 0.3154], ["Be", 0.9891, 0.8519, 0.9608], ["Ta", 0.4265, 0.3071, 0.6249], ["O", 0.3891, 0.9603, 0.3789], ["O", 0.6493, 0.6607, 0.6125], ["O", 0.3565, 0.2891, 0.7895], ["O", 0.8422, 0.7131, 0.3756], ["O", 0.1957, 0.3065, 0.0475], ["N", 0.416, 0.4008, 0.1538], ["O", 0.0671, 0.6359, 0.2992], ["Ta", 0.3418, 0.1152, 0.4281], ["O", 0.8474, 0.2385, 0.4474], ["O", 0.4405, 0.4753, 0.6459], ["Be", 0.8631, 0.5767, 0.8288], ["Ta", 0.7715, 0.8511, 0.4158], ["Be", 0.2898, 0.4026, 0.843], ["N", 0.7215, 0.5424, 0.8666], ["O", 0.7574, 0.3111, 0.1645], ["O", 0.4397, 0.8213, 0.9468], ["O", 0.9706, 0.5568, 0.5098], ["O", 0.585, 0.3596, 0.3345], ["O", 0.35, 0.491, 0.9321], ["Be", 0.7475, 0.7441, 0.6766], ["Ta", 0.7354, 0.4587, 0.25], ["Be", 0.8208, 0.2442, 0.0423], ["Ta", 0.8938, 0.3977, 0.5034], ["O", 0.2543, 0.2394, 0.3107], ["O", 0.7706, 0.4678, 0.4156], ["O", 0.2802, 0.6817, 0.1042], ["O", 0.9809, 0.5367, 0.8815], ["N", 0.8358, 0.3458, 0.6637], ["O", 0.511, 0.6047, 0.0261], ["O", 0.4502, 0.1617, 0.2768], ["O", 0.6447, 0.0016, 0.9186], ["O", 0.3806, 0.1636, 0.0159], ["O", 0.0074, 0.8492, 0.8241], ["Be", 0.1083, 0.5784, 0.8126], ["Be", 0.5581, 0.2236, 0.3724], ["Be", 0.0891, 0.5723, 0.5789], ["Ta", 0.4389, 0.7936, 0.3801], ["O", 0.0767, 0.8039, 0.053], ["O", 0.4787, 0.6563, 0.7942], ["O", 0.4947, 0.7585, 0.2277], ["O", 0.0704, 0.9495, 0.6198], ["N", 0.2605, 0.2446, 0.5624], ["O", 0.1971, 0.5012, 0.5498], ["Be", 0.587, 0.0794, 0.583], ["Be", 0.7338, 0.1789, 0.2031], ["O", 0.7361, 0.2455, 0.9234], ["O", 0.87, 0.8966, 0.0067], ["Be", 0.6321, 0.9392, 0.7905], ["Ta", 0.3423, 0.6654, 0.9496], ["Ta", 0.0631, 0.4059, 0.9793], ["Ta", 0.1932, 0.823, 0.166], ["O", 0.1588, 0.4351, 0.8265], ["O", 0.6632, 0.7611, 0.048], ["O", 0.3236, 0.0286, 0.6136], ["O", 0.6058, 0.5611, 0.2242]]}, "run_times": ["r²SCAN and HSE06 on the channel's crystal in our DFT code (4 atoms): 11 s on 16 vCPUs (Intel Xeon).", "melt, quench and vibrations of the glass with PET-MAD, 6 runs (112 atoms): 2,240 to 4,378 s each on 4 vCPUs (AMD EPYC).", "r²SCAN relaxation of the glass in our DFT code, 6 runs (112 atoms): 217 to 335 s each on 16 vCPUs (Intel Xeon).", "levels of the glass in our DFT code, once with HSE06 and twice with dielectric-dependent PBE0, 6 runs (112 atoms): 156 to 356 s each on 16 vCPUs (AMD EPYC, Intel Xeon).", "melt and quench of the insulator on the channel with PET-MAD, 10 runs (294 atoms): 914 to 3,107 s each on 16 vCPUs (AMD EPYC, Intel Xeon).", "r²SCAN relaxation of the stack in our DFT code, 10 runs (384 atoms): 375 to 1,155 s each on 16 vCPUs (AMD EPYC, Intel Xeon)."]}